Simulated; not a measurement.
{"formula": "RbLiMoO4", "space_group": "Cc", "property": "point defect", "of": {"defect": "interstitial H"}, "method": {"name": "r²SCAN supercell at one k-point, searched from several starting structures in PBEsol, corrected for its size, and set against HSE06's band edges", "program": "VASP 6.6.1, with our DFT code for the band edges and the permittivity, and pydefect 0.10.1 for the correction"}, "notes": ["Charges from +1 to −1 were calculated, in a supercell of 56 atoms whose images lie 11.2 Å apart. There, at one mean-value k-point, away from Γ, VASP relaxed eleven defect structures with PBEsol, and then, with r²SCAN, the best at each charge that the defect held. A relaxation stops, often at its first step in the second functional, once it is predicted to gain under 4 meV more in the first or 8 meV in the second, and that gain is counted. One that runs out of steps may have up to 50 meV left. The size correction (after Kumagai and Oba) uses a static permittivity of 4.9 to 5.7 by axis.", "Only its likeliest places were calculated, so a lower one may have been missed. Only the nearest neighbours are listed, so longer bonds may be left out. In such a compound of Mo, HSE06's gap may be too wide as well as too narrow, and the levels' depths err with it. The edges' error also passes into the formation energies of charged states, and of those with a shallow or localised carrier.", "The remaining notes are on the crystal's structure and ground state.", "In a wide-gap oxide of Ti, V, Nb, Ta, Mo or W, the gap in r²SCAN is typically 0 to 15% below the measured edge of absorption, by our tests."], "structure": {"cell": {"a": 9.717, "b": 5.668, "c": 10.034, "beta": 111.07}, "sites": [["Rb", "4a", 0, 0.2187, 0], ["Li", "4a", 0.1194, 0.2407, 0.3708], ["Mo", "4a", 0.2444, 0.2499, 0.7468], ["O", "4a", 0.1152, 0.0594, 0.7783], ["O", "4a", 0.2022, 0.4546, 0.2739], ["O", "4a", 0.236, 0.2118, 0.5693], ["O", "4a", 0.4243, 0.1851, 0.8661]], "relaxed_in": "r²SCAN", "starting_structure": "a calculated one from the Materials Project"}, "values": {"host_band_gap_eV": 6.14, "stable_charges": [1, 0, -1], "transition_levels": [{"charges": "+1/0", "above_valence_band_eV": 4.12, "below_conduction_band_eV": 2.01}, {"charges": "0/-1", "above_valence_band_eV": 4.8, "below_conduction_band_eV": 1.34}], "formation_energy_with_fermi_level_at_valence_band_top_eV": {"+1": -2.07, "0": 2.05, "-1": 6.85}, "formation_energy_with_fermi_level_in_mid_gap_eV": 1.0, "growth_for_these_energies": {"favours_the_defect": "most", "chemical_potentials_from_elements_at_0_K_eV": {"H": -0.71}, "in_equilibrium_with": ["H₂ gas at 1000 K and 1 bar"]}, "unpaired_electrons": {"+1": 0, "0": 1, "-1": 0}, "capture_of_a_carrier": {"charge_before": 0, "captures": "hole", "zero_phonon_line_eV": 4.12, "relaxation_energy_eV": 1.3, "mean_phonon_energy_meV": 71, "huang_rhys_factor": 18.3, "classical_barrier_to_nonradiative_capture_eV": 1.53, "emission_peak_if_radiative_eV": 2.82, "emission_width_at_300_K_eV": 0.76}}, "ground_state": {"method": "r²SCAN", "program": "our DFT code", "energy_above_hull_meV_per_atom": 0, "magnetic_order": "none"}, "notes_on_the_results": {"notes": ["Aligned by the mean electrostatic potential, HSE06's valence-band top lies 0.71 eV below r²SCAN's, and its conduction-band bottom 0.38 eV above r²SCAN's, whose gap is 5.04 eV with the supercell's settings. Unless it is said below, a deep level stays put while those edges move, so its depth changes by that edge's shift.", "At a charge of +1, it has 1 O at 0.98 Å. At a charge of 0, with one unpaired electron and 82% of the atoms' spin on one Mo, it has 1 O at 0.99 Å. At a charge of −1, it has 1 Mo at 1.95 Å, 1 Li at 2.55 Å and 1 Rb at 2.73 Å.", "At a charge of 0 the defect can capture a hole from the valence-band top, which frees 4.12 eV. The atoms then move, by 4.2 amu^½ Å in mass-weighted distance, and give 1.30 eV to phonons, so the emission peaks at 2.82 eV. Of that relaxation, 0.38 eV is the correction for the cell's size, mostly for the ions' polarisation beyond it. The motion and its forces are only those within the cell. By the forces that set off that motion, the phonons' mean energy is 71 meV, and so the Huang–Rhys factor is 18. That makes the band 0.72 eV wide at half its height in the cold, and 0.76 eV at 300 K. The two states' parabolas cross 1.5 eV up, which is the classical barrier to capture without light. Any error in HSE06's gap passes into these energies. Stiff modes rule the phonons' mean energy, so the Huang–Rhys factor is a lower bound. The hole is taken from its band's edge, though by this method it first traps itself in this crystal, by 0.73 eV, which would lower the zero-phonon line by as much. In our tests in GaN, this method's emission peaks were 0.15 to 0.9 eV too low.", "H₂ is taken as no richer than at 1000 K and 1 bar, and all else is at 0 K. Steam and hydrogen's other gaseous compounds are counted only as solids at 0 K, so in a crystal that hydrogen reduces easily the true formation energy is higher. With the Fermi level less than 2.07 eV above the valence-band top its energy is below zero, so it would form until it had pushed the Fermi level back."], "on_the_method": {"known_error": "This sort of defect wasn't checked systematically, but donors' levels deeper than 0.1 eV were 0.4 eV from measured ones on average, and anion vacancies' 0.6 eV; formation energies were 0.5 eV off for Schottky and Frenkel pairs, nearly all in halides, and a like calculation of neutral oxygen vacancies was 0.8 eV off."}}, "run_times": {"this_property": ["Our DFT code, r²SCAN single point (14 atoms, 32 k-points): 12 s on 4 vCPUs (Intel Xeon).", "Our DFT code, HSE06 single point with band energies (14 atoms, 24 k-points, bands at 2 k-points): 59 s on 16 vCPUs (Intel Xeon).", "Our DFT code, r²SCAN single point with band energies (14 atoms, 75 k-points, bands at 4 k-points): 20 s on 4 vCPUs (Intel Xeon).", "Our DFT code, r²SCAN DFPT Γ-point phonons, permittivity and Born charges with their ground state (14 atoms, 32 k-points, further k-points of its own for the field's response): 32 s on 16 vCPUs (AMD EPYC).", "pydefect, finite-size charge corrections, 13 runs: 2 to 3 s each on 4 vCPUs (AMD EPYC), summing to 29 s.", "Its runs, timed or not, include those on the perfect crystal, and any on an element, but not those behind its hull of competing phases."]}}